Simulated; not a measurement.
{"property": "capture of carriers at a defect's level", "host": "β-Si₃N₄", "formula": "Si3N4", "space_group": "P6_3/m", "defect": "Si on a site of N next to an interstitial O", "symbol": "Si_N–O_i", "level": "(-1/-2)", "lies_on": "site 2 of N's 2 kinds (3 Si at a mean 1.74 Å in the crystal)", "series": ["Capture at the levels of Si_N–O_i in β-Si₃N₄", "Capture at the (-1/-2) level of Si_N in β-Si₃N₄, alone and with a neighbouring defect", "Capture at the (-1/-2) level of O_i in β-Si₃N₄, alone and with a neighbouring defect"], "method": "Every value is calculated by DFT, and not measured, in our plane-wave PAW DFT code. Each is under its method's name: the screened hybrid HSE06; DD-r²SCAN, which is r²SCAN with a share of 1/ε∞ = 0.248 of unscreened exact exchange; the middle-range hybrid HISS; or plain r²SCAN, whose gap is too narrow. The cell has 168 sites, on r²SCAN's lattice, with one mean-value k-point and smooth cutoffs centred on 510 eV (HSE06 and HISS) and 540 eV (DD-r²SCAN and r²SCAN). Each charge's start came from a search of many sites, shapes and spins in r²SCAN and HSE06, on an earlier build. HSE06 relaxed those starts. To find two states that a downhill path joins, one charge's structure is then given the other charge and relaxed. Each method relaxed both states at those spins, and followed each along the line through the minima, with closed shells kept unpolarised. Lower electronic states were searched for at both minima's structures, and not at the other points. The points take a looser SCF tolerance than the default, which moved a test's energy by under 0.2 meV. Where the carrier leaves its orbital on the defect, the difference of the two curves is extended as a straight line. Levels have Kumagai and Oba's correction (Phys. Rev. B 89, 195205), and count from that method's own band edges. The ions beyond the cell are added, as a second vibration that a point charge displaces, to the relaxation energies, Huang–Rhys factors, light, barriers and cross-sections. Cross-sections follow Alkauskas, Yan and Van de Walle (Phys. Rev. B 90, 075202), on each method's anharmonic curves. All take HSE06's electron–phonon coupling with the bands within 26 meV of the edge, uncorrected for the cell's charge, and a point charge's Sommerfeld factor at HSE06's harmonic mean mass. That analysis is by our own code. There is no spin–orbit coupling, dispersion term, vibrational entropy or narrowing of the gap by vibrations.", "lab_check": {"result": "This kind missed most of the marks that were set before it was compared with measurements. Only its levels passed. The figures are HSE06's, mostly for Si, Ge and GaN, and no gate oxide or silicon nitride was checked.", "levels": "Passed in HSE06 and DD-r²SCAN, and missed in the other two. 55 of 57 were found, and missed by 0.13 eV on average (10% of the gap), and by up to 0.67. DD-r²SCAN's missed by 0.13, HISS's by 0.18 and r²SCAN's by 0.28. Differences within a host missed by 0.14 eV, which is 90% of their mean size, though those over 0.2 eV had the right sign in 93% of pairs. The only three in oxides (Ga₂O₃ and ZnO) were all about 0.4 eV too shallow (34 to 71% of their depth). HSE06's gaps of GaN and AlN are 8% too narrow, and the other hybrids' 5 to 16% too wide. Oxides' gaps may be further off.", "relaxation_energies": "Missed. 20 were too large by 0.17 eV on average (53% of the measured mean), as an offset and not a factor, and the other hybrids' were larger still. In GaN about 0.07 eV of that comes from how the measured ones are defined. Changes within a host were good to 28%, and those over 0.1 eV had the right sign in 96% of pairs. Ten phonon energies were 37% too low, largely as they leave out the ions beyond the cell.", "light": "Missed. All 16 energies were too low, by 0.45 eV on average (17%; DD-r²SCAN's missed by 12% and HISS's by 11%) and by up to 1.3 in ZnO, though changes over 0.2 eV within a host all had the right sign. Ten widths in GaN were within 11% on average, but their order was unreliable.", "cross_sections": "Missed badly. 30 of 44 got a value. The 16 that release under three times their relaxation energy were off by a median factor of 10, and by up to 10⁵. The other 14 were off by a median factor of about 6,000, and by up to 10¹⁰ or more, nearly all too low, as were all 7 at attractive centres.", "barriers": "Missed. The cross-sections' own had a value for only 11, which missed by 0.02 eV on average, or as much as their size. Of the 16 classical barriers on the curves, 8 were under 0.1 eV, and the rest were 0.12 to 2.3 eV. So a high barrier or a small cross-section here doesn't show that the real capture is slow."}, "known_error": "A random sample, of 69 levels of 25 defects, was repeated in HSE06 in a cell about twice as large, at one k-point. In gaps over 2 eV the levels moved by 0.3% of the gap on average, the relaxation energies by 1.5% of their mean and the barriers by 5% of theirs. In narrower gaps those were 1.3%, 7% and 27%, the last mostly in a few cases. Cross-sections typically moved under twofold, but at worst by over 10⁵ (in Ge). By the later, fuller set of those repeats, about one in nine distances between the minima, and one in seven Huang–Rhys factors, moved by 10% or more. Searching 26 crossings in all coordinates changed their barriers by about 20% of their mean, and lowered 5 by over 0.1 eV. In a small cell, VASP's HSE06 repeated 172 sums of the two relaxation energies to 0.3% of their mean in the wider gaps, and to 0.5% in the narrower. In one more it ended in another electronic state, and was 55% higher. A barrier that rests on an extended curve is rough. Searching 61 defects again, with three times the random moves, found a lower state at 7 of their 183 stable charges (4%).", "definitions": "Q is the mass-weighted distance along the straight line from the higher charge's minimum (x = 0) to the lower's (x = 1). A charge's relaxation energy is its energy at the other's structure above its own minimum. Its phonon energy is from the cell's curvature along Q about that minimum, and its Huang–Rhys factor counts the phonons in its relaxation. A barrier on the curves is the least classical energy at which the two states meet, with the carrier at its band's edge. Tunnelling or a crossing off the line can make a real activation energy far lower, and a repulsive centre's field adds to it. Marcus's is (released − λ)²/4λ, for the mean relaxation energy λ, where the two are within twofold. A capture is inverted if it releases more than the final charge's relaxation energy. Light's energies are vertical ones, between the level and that band's edge. They're given where they lie in the gap and both charges keep the carrier on the defect, and don't show that it glows. A width is at half height, for a Gaussian. It takes one vibration along the line for all those in the cell, and so is narrower than they would give wherever soft and stiff ones both take part. A cross-section is for direct capture by many phonons alone, into one final structure, and is the coefficient over √(3kT/m), with the density-of-states mass. It leaves out capture through excited or hydrogen-like states, other vibrations, Auger capture and light, so a real one can be far larger. The carrier is taken to be in its band, though many oxides trap holes by themselves. A host's atom between the sites, with an empty site beside it, has sometimes just swung aside by about 1 Å, with its bonds whole. A small v is a vacancy.", "notes_with_values_in_HSE06_unless_they_name_another_method": ["Some of these results are doubtful; see the notes after them."], "band_gap_eV": {"HSE06": 5.77, "DD-r²SCAN": 6.95, "HISS": 6.62, "r²SCAN": 4.99}, "level_above_valence_band_eV": {"HSE06": 5.6, "DD-r²SCAN": 6.26, "HISS": 6.33, "r²SCAN": 4.94}, "distance_between_the_minima_u½Å": {"HSE06": 2.18, "DD-r²SCAN": 2.07, "HISS": 2.0, "r²SCAN": 2.07}, "longest_move_of_an_atom_Å": {"HSE06": 0.23, "DD-r²SCAN": 0.21, "HISS": 0.21, "r²SCAN": 0.21}, "part_of_each_relaxation_energy_from_ions_beyond_the_cell_eV": 0.21, "states": [{"charge": -1, "net_spin_μB": 0, "structure_in_HSE06": "One O lies between the sites, with 2 Si at 1.63 to 1.80 Å. One Si lies 0.53 Å from a 3-fold site of N, with 1 O at 1.63 Å and 4 Si at 2.13 to 2.74 Å. Those two atoms are 1.63 Å apart.", "relaxation_energy_eV": {"HSE06": 0.93, "DD-r²SCAN": 0.96, "HISS": 0.95, "r²SCAN": 0.9}, "phonon_energy_meV": {"HSE06": 36, "DD-r²SCAN": 39, "HISS": 40, "r²SCAN": 37}, "Huang_Rhys_factor": {"HSE06": 22.0, "DD-r²SCAN": 21.0, "HISS": 20.0, "r²SCAN": 20.0}}, {"charge": -2, "net_spin_μB": 1, "structure_in_HSE06": "One O lies between the sites, with 2 Si at 1.64 to 1.76 Å. One Si lies 0.77 Å from a 3-fold site of N, with 1 O at 1.64 Å and 3 Si at 2.08 to 2.14 Å. Those two atoms are 1.64 Å apart.", "relaxation_energy_eV": {"HSE06": 0.71, "DD-r²SCAN": 0.76, "HISS": 0.75, "r²SCAN": 0.67}, "phonon_energy_meV": {"HSE06": 32, "DD-r²SCAN": 35, "HISS": 35, "r²SCAN": 33}, "Huang_Rhys_factor": {"HSE06": 17.0, "DD-r²SCAN": 18.0, "HISS": 17.0, "r²SCAN": 16.0}}], "electron_capture": {"reaction": "Si_N–O_i(-1) + e⁻ → Si_N–O_i(-2)", "centre": "repulsive", "energy_released_eV": {"HSE06": 0.17, "DD-r²SCAN": 0.7, "HISS": 0.29, "r²SCAN": 0.05}, "barrier_on_the_curves_eV": {"DD-r²SCAN": 0.0, "HISS": 0.08}, "Marcus's_barrier_eV": {"HSE06": 0.13, "DD-r²SCAN": 0.01, "HISS": 0.09, "r²SCAN": 0.17}, "absorbed_light_that_frees_the_carrier_eV": {"HSE06": 1.1, "DD-r²SCAN": 1.66, "HISS": 1.24, "r²SCAN": 0.95}, "direct_multiphonon_cross_section_at_300_K_cm²": {"HSE06": 2.5e-19, "DD-r²SCAN": 2.1e-17, "HISS": 1.1e-18, "r²SCAN": 2.9e-20}, "its_range_among_the_hybrids_in_decades": 1.9, "in_HSE06": {"coupling_eV_per_u½Å": 0.035, "coupling_taken_at": "Si_N–O_i(-2)", "Sommerfeld_factor_at_300_K": 0.0019, "coefficient_at_300_K_cm³_per_s": 3.5e-12, "cross_section_cm²": {"150 K": 7.1e-21, "450 K": 1.4e-18}, "its_activation_energy_near_300_K_eV": 0.12}}, "hole_capture": {"reaction": "Si_N–O_i(-2) + h⁺ → Si_N–O_i(-1)", "centre": "attractive", "energy_released_eV": {"HSE06": 5.6, "DD-r²SCAN": 6.26, "HISS": 6.33, "r²SCAN": 4.94}, "barrier_on_the_curves_eV": {"HSE06": "over 2.5", "DD-r²SCAN": "over 2.5", "HISS": "over 2.5", "r²SCAN": "over 2.5"}, "Marcus's_barrier_eV": {"HSE06": "over 2.5", "DD-r²SCAN": "over 2.5", "HISS": "over 2.5", "r²SCAN": "over 2.5"}, "emitted_light_eV": {"HSE06": 4.67, "DD-r²SCAN": 5.29, "HISS": 5.38, "r²SCAN": 4.04}, "its_width_at_0_K_eV": {"HSE06": 0.55, "DD-r²SCAN": 0.57, "HISS": 0.57, "r²SCAN": 0.55}, "doubts_on_the_cross_section": "In HSE06 the capture releases over three times its relaxation energy, where one vibration gives far too little, and other routes usually take over. An attractive centre often captures much faster through its hydrogen-like states.", "direct_multiphonon_cross_section_at_300_K_cm²": {"HSE06": "under 1e-24", "DD-r²SCAN": "under 1e-24", "HISS": "under 1e-24", "r²SCAN": "under 1e-24"}, "in_HSE06": {"coupling_eV_per_u½Å": 0.015, "coupling_taken_at": "Si_N–O_i(-1)", "Sommerfeld_factor_at_300_K": 41.0}}, "agreement_between_methods": {"the_level_lies": {"in the gap's upper half": "HSE06, DD-r²SCAN, HISS and r²SCAN"}, "the_lower_barrier_on_the_curves_is": {"the electron's": "HSE06, DD-r²SCAN, HISS and r²SCAN"}, "the_electron's_capture_is": {"not inverted": "HSE06, DD-r²SCAN, HISS and r²SCAN"}, "the_hole's_capture_is": {"inverted": "HSE06, DD-r²SCAN, HISS and r²SCAN"}, "range_of_λ_among_the_hybrids_as_percent_of_its_mean": 5}, "atoms_in_HSE06": {"orbital_that_takes_the_carrier": "By Löwdin's projections at x = 0.5 and one k-point, which can make like atoms differ, it has 25% on Si1 (mostly p), 15% on Si3 (mostly p), 10% on O1 (mostly p) and 6% on Si6 (mostly p), and 4% on the half of the atoms that is furthest from the defect.", "bonds_and_near_distances_that_change_most_Å_from_-1_to_-2": ["Si3–Si1 2.133 → 2.080", "Si2–O1 1.800 → 1.759", "Si2–N4 1.924 → 1.884", "Si6–N5 1.730 → 1.765", "N3–Si3 1.765 → 1.800", "Si3–N2 1.765 → 1.800"], "columns": "atom | place at x = 0, in Å from the defect's middle | move to x = 1, in Å | moments at x = 0 and 1, in μB", "nearest_atoms": ["O1 | 0.58 -0.58 0.00 | 0.19 -0.11 0.00 | 0.00 0.07", "Si1 | -0.58 0.58 0.00 | 0.10 -0.20 0.00 | 0.00 0.22", "Si2 | 2.15 0.29 0.00 | 0.08 0.00 0.00 | 0.00 0.01", "Si3 | -2.58 -0.16 0.00 | 0.08 0.08 0.00 | 0.00 0.15", "Si4 | 0.11 1.69 1.70 | -0.02 -0.05 -0.07 | 0.00 0.05", "Si5 | 0.11 1.69 -1.70 | -0.02 -0.05 0.07 | 0.00 0.05", "N1 | 2.86 -1.34 0.00 | 0.14 0.00 0.00 | 0.00 0.01", "N2 | -2.37 -1.00 -1.53 | -0.07 0.02 -0.02 | 0.00 0.02", "N3 | -2.37 -1.00 1.54 | -0.07 0.02 0.02 | 0.00 0.02", "Si6 | -3.38 2.79 0.00 | 0.04 -0.05 0.00 | 0.00 0.07", "N4 | 3.92 1.05 0.00 | 0.03 0.00 0.00 | 0.00 0.00", "N5 | -4.95 3.53 0.00 | 0.01 -0.02 0.00 | 0.00 0.00"]}, "curves_in_HSE06": {"columns": "x | Q in u½Å | the cell's energy in eV above its own minimum, of Si_N–O_i(-1) | of Si_N–O_i(-2). Brackets mark a point that the curve leaves out, as one charge's electrons are changing their state there or before it, and a dash one that wasn't obtained.", "points": ["-1.84 | -4.00 | 2.602 | –", "-1.35 | -2.95 | 1.403 | –", "-0.89 | -1.95 | 0.604 | –", "-0.44 | -0.95 | 0.143 | (0.926)", "0.00 | 0.00 | 0.000 | 0.502", "0.25 | 0.55 | 0.046 | 0.295", "0.50 | 1.09 | 0.183 | 0.136", "0.75 | 1.64 | 0.410 | 0.035", "1.00 | 2.18 | 0.723 | 0.000", "1.50 | 3.28 | 1.611 | 0.151", "1.99 | 4.35 | 2.801 | 0.609", "2.49 | 5.44 | 4.318 | 1.406", "3.02 | 6.58 | 6.211 | 2.603"]}, "host_crystal": {"primitive_cell_Å": ["0.0000 0.0000 -2.9061", "3.8027 -6.5865 0.0000", "-7.6055 0.0000 0.0000"], "supercell_matrix": [[0, 2, 1], [0, 1, -1], [-4, -1, 0]], "nearest_image_Å": 13.2, "means_over_directions_in_r²SCAN": {"optical_permittivity": 4.02, "static_permittivity": 7.75, "mean_longitudinal_optical_phonon_meV": 130}, "masses_of_one_band_and_valley_in_HSE06": {"electron": {"density_of_states": 0.71, "harmonic_mean": 0.47}, "hole": {"density_of_states": 1.0, "harmonic_mean": 0.96}}}, "notes_on_the_results": {"notes_with_values_in_HSE06_unless_they_name_another_method": ["Si_N–O_i(-2) is never the lowest charge (a negative U), by at least 0.74 eV: -1 and -3 are equal at 4.86 eV from the valence band's edge.", "When the lowest Si_N–O_i(-2) was given a hole, it relaxed to a state 1.57 eV above the lowest Si_N–O_i(-1)."]}, "run_times": ["HSE06 relaxation and search for lower electronic states in our DFT code, 4 runs (169 atoms): 20 to 28 s each on one H100.", "HSE06 in our DFT code: both charges' relaxations, the points of both curves, and the searches for lower electronic states (169 atoms): 177 s on one H100.", "HSE06 relaxation of the perfect supercell, and band edges in the primitive cell, in our DFT code (168 atoms): 12 s on one H200.", "HSE06 electron–phonon couplings with the band edges in our DFT code (169 atoms): 111 s on one H100.", "DD-r²SCAN in our DFT code: both charges' relaxations, the points of both curves, and the searches for lower electronic states (169 atoms): 182 s on one H100.", "DD-r²SCAN relaxation of the perfect supercell, and band edges in the primitive cell, in our DFT code (168 atoms): 16 s on one H200.", "HISS in our DFT code: both charges' relaxations, the points of both curves, and the searches for lower electronic states (169 atoms): 161 s on one H100.", "HISS relaxation of the perfect supercell, and band edges in the primitive cell, in our DFT code (168 atoms): 27 s on one H200.", "r²SCAN in our DFT code: both charges' relaxations, the points of both curves, and the searches for lower electronic states (169 atoms): 619 s on 32 vCPUs (AMD EPYC 9755).", "r²SCAN relaxation of the perfect supercell, and band edges in the primitive cell, in our DFT code (168 atoms): 9 s on 32 vCPUs (AMD EPYC)."]}